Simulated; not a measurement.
{"material": "amorphous Fe₇₈B₁₃Mo₉", "nominal_atomic_percent": {"B": 13.0, "Fe": 78.0, "Mo": 9.0}, "how_its_cells_were_made": "The learned potential PET-OMat-S 1.0 cooled 4 melts of about 100 atoms (starting temperature 2900 to 3300 K) at 78 to 92 K/ps, with its pressure corrected to DFT's, to 45% of their starting temperature, and then to 300 K in a few ps. VASP, in r²SCAN at one k-point, with collinear spin from a ferromagnetic start, then relaxed each glass's atoms and volume at 0 K. So fast a quench leaves more disorder than a real glass has, and the composition may really crystallise or unmix.", "cell": "Number 4 of 4. One cell's values scatter about the glass's.", "atoms_in_the_cell": {"B": 14, "Fe": 80, "Mo": 9}, "structure": {"method": "A learned potential's quench, relaxed in r²SCAN by VASP.", "cubic_cell_side_angstrom": 10.55, "positions_angstrom": {"B": [[9.33, 0.82, 9.01], [1.18, 1.13, 0.44], [6.15, 2.75, 3.27], [10.27, 10.24, 3.87], [3.18, 8.27, 2.05], [6.65, 6.08, 8.35], [10.23, 4.15, 10.34], [6.17, 7.85, 5.33], [5.01, 0.98, 6.98], [9.0, 8.36, 10.06], [7.87, 4.22, 5.41], [3.17, 6.46, 1.66], [4.16, 5.62, 0.52], [2.0, 1.76, 3.64]], "Fe": [[4.26, 9.44, 0.47], [6.38, 1.89, 5.62], [0.14, 7.32, 7.03], [5.92, 4.17, 4.7], [1.61, 4.18, 3.56], [4.43, 2.98, 6.37], [3.09, 5.17, 9.39], [8.1, 8.65, 1.31], [7.4, 2.12, 1.7], [9.19, 9.48, 8.21], [6.59, 5.96, 6.25], [6.1, 9.88, 5.95], [6.35, 8.07, 7.57], [3.31, 6.77, 3.71], [3.29, 0.25, 2.62], [10.51, 8.21, 1.25], [6.96, 2.85, 9.97], [0.02, 6.69, 4.67], [9.95, 4.08, 4.77], [3.76, 4.66, 2.48], [2.08, 7.91, 5.46], [7.68, 6.5, 2.13], [4.71, 5.26, 7.56], [4.9, 1.88, 1.79], [3.17, 1.01, 10.23], [3.67, 4.94, 5.19], [4.35, 7.19, 6.07], [8.17, 6.19, 4.47], [2.81, 9.29, 9.07], [8.71, 7.13, 8.38], [2.09, 2.74, 5.46], [3.98, 2.72, 3.8], [3.73, 9.42, 6.66], [9.29, 2.8, 8.71], [4.95, 10.21, 8.54], [0.66, 0.65, 2.4], [10.07, 10.2, 0.15], [5.64, 0.91, 10.35], [7.02, 8.7, 3.6], [10.44, 9.23, 5.53], [6.66, 9.08, 9.89], [1.36, 6.81, 2.48], [5.74, 6.37, 3.86], [4.0, 3.45, 0.25], [4.08, 0.8, 5.07], [1.85, 9.68, 0.73], [9.24, 5.27, 6.74], [2.52, 7.03, 7.81], [0.89, 0.61, 9.05], [2.61, 3.93, 7.55], [4.69, 2.47, 8.68], [8.14, 2.23, 4.06], [8.35, 4.27, 0.78], [5.71, 4.9, 9.8], [8.36, 0.04, 5.15], [1.48, 9.0, 3.3], [10.51, 1.64, 4.61], [7.29, 6.77, 10.29], [1.36, 5.29, 6.02], [7.93, 0.42, 10.52], [9.76, 6.35, 0.1], [9.83, 2.08, 0.36], [5.99, 4.44, 1.63], [0.44, 3.07, 7.07], [1.61, 4.87, 0.85], [8.74, 2.5, 6.34], [6.18, 0.63, 3.65], [1.86, 0.04, 5.06], [2.26, 7.27, 0.01], [2.25, 2.5, 1.66], [0.47, 8.25, 9.3], [8.7, 0.22, 2.52], [10.19, 0.74, 6.97], [1.5, 2.95, 9.71], [10.01, 2.94, 2.52], [6.22, 10.05, 1.68], [7.79, 4.27, 3.17], [8.41, 4.91, 9.11], [1.34, 9.43, 7.31], [9.42, 8.4, 3.43]], "Mo": [[4.46, 8.95, 3.91], [4.72, 7.35, 9.31], [0.55, 5.39, 8.72], [8.37, 8.06, 5.96], [6.85, 3.74, 7.5], [2.72, 1.16, 7.46], [5.24, 7.31, 1.49], [9.93, 5.48, 2.5], [7.25, 0.86, 7.92]]}}, "density": {"method": "The volume that VASP's r²SCAN gave after the learned potential's quench.", "known_error": "Against 31 measured amorphous metals it was 3% high on average, and its root-mean-square error in a change was 9%.", "g_per_cm3": 7.75}}